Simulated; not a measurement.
{"formula": "C18H14OS2", "space_group": "P-1", "property": "refractive index and optical absorption", "method": {"name": "r²SCAN+rVV10 by independent particles, moved to HSE06's gap, without excitons, local fields, phonons or spin–orbit coupling", "program": "dft", "known_error": "In our tests on three crystals of molecules or rare-gas atoms the refractive index was 6 to 9% too high, partly because their relaxed cells are denser than the measured ones."}, "notes": ["Local fields, which are strong in a molecule or a molecular ion, would lower the index most along its bonds, and can halve the birefringence, though they hardly changed a carbonate's.", "The onsets rest on HSE06's gap, which is too narrow in such crystals, and leave out excitons, which lower a real edge and so take back much of that error, or reverse it. In our two tests, that gap lay 0.3 and 0.4 eV above the measured edge of absorption.", "Coordinates of k are in the reciprocal axes of the conventional cell.", "The remaining notes are on the crystal's structure and ground state.", "In a crystal of molecules, the gap in r²SCAN+rVV10 was typically 35 to 45% narrower than by G₀W₀ in our tests."], "values": {"refractive_index_at_long_wavelengths": 1.93, "electronic_permittivity": 3.72, "refractive_index_at_589_nm": 2.04, "refractive_index_at_589_nm_by_polarisation": {"at 39° from c": 1.72, "at 50° from b": 2.06, "at 22° from a": 2.29}, "birefringence_at_long_wavelengths": 0.413, "birefringence_at_589_nm": 0.565, "abbe_number": 9.3, "onset_of_direct_absorption_at_1_per_μm_eV": 3.27, "onset_above_band_gap_eV": 0.04, "onset_of_direct_absorption_at_10_per_μm_eV": 3.27, "direct_absorption_at_589_nm_per_μm": 0, "efficiency_of_an_ideal_solar_cell_0.5_μm_thick_by_direct_absorption_percent": 2.0}, "structure": {"cell": {"a": 9.321, "b": 9.677, "c": 10.172, "alpha": 63.68, "beta": 65.28, "gamma": 62.19}, "sites": [["C", "2i", 0.0316, 0.0032, 0.2643], ["C", "2i", 0.032, 0.161, 0.1751], ["C", "2i", 0.0671, 0.7223, 0.9384], ["C", "2i", 0.0627, 0.4774, 0.6572], ["C", "2i", 0.0619, 0.084, 0.7279], ["C", "2i", 0.0894, 0.3136, 0.6919], ["C", "2i", 0.1465, 0.1987, 0.1999], ["C", "2i", 0.1868, 0.5107, 0.6681], ["C", "2i", 0.2301, 0.0741, 0.3044], ["C", "2i", 0.2161, 0.0364, 0.7507], ["C", "2i", 0.2323, 0.1849, 0.7333], ["C", "2i", 0.3296, 0.3844, 0.7121], ["C", "2i", 0.3506, 0.8773, 0.7607], ["C", "2i", 0.3542, 0.2208, 0.7451], ["C", "2i", 0.4059, 0.8155, 0.0086], ["C", "2i", 0.422, 0.3709, 0.3046], ["C", "2i", 0.4301, 0.363, 0.1705], ["C", "2i", 0.4412, 0.7793, 0.8676], ["H", "2i", 0.0024, 0.6378, 0.026], ["H", "2i", 0.0489, 0.4258, 0.3754], ["H", "2i", 0.0842, 0.7868, 0.9927], ["H", "2i", 0.1666, 0.3153, 0.1402], ["H", "2i", 0.1928, 0.6495, 0.885], ["H", "2i", 0.1717, 0.6369, 0.6431], ["H", "2i", 0.3233, 0.0725, 0.3424], ["H", "2i", 0.3008, 0.9299, 1.0156], ["H", "2i", 0.3362, 0.4638, 0.3602], ["H", "2i", 0.3747, 0.7169, 0.1103], ["H", "2i", 0.3473, 0.4572, 0.0994], ["H", "2i", 0.4227, 0.4158, 0.7199], ["H", "2i", 0.4651, 0.1237, 0.7785], ["H", "2i", 0.4839, 0.1746, 0.9874], ["O", "2i", 0.016, 0.7471, 0.3092], ["S", "2i", 0.1737, 0.9054, 0.3731], ["S", "2i", 0.4273, 0.7952, 0.6141]], "relaxed_in": "r²SCAN+rVV10", "starting_structure": "a measured one from the Crystallography Open Database"}, "ground_state": {"method": "r²SCAN+rVV10", "program": "dft", "energy_above_hull_meV_per_atom": 181, "magnetic_order": "none"}, "notes_on_the_results": {"notes": ["Every transition is moved up by 0.62 eV, which makes the least direct gap 3.27 eV, as in HSE06. The band gap in HSE06 is 3.22 eV, and without phonons nothing is absorbed between the two.", "The transition across r²SCAN+rVV10's least direct gap, at a point near k = (0.52, 0.56, 0.32), is allowed: its Kane energy 2|p|²/m is 1.69 eV, as a mean over polarisations.", "Some polarisation reaches 1 per μm at 3.27 eV, and at 3.47 eV all of them do, a spread of 0.20 eV. The first polarisation lies at 13° from a and the last at 37° from c, 90° apart.", "Up to 10 eV, the mean ε₂, smoothed by 0.1 eV, has peaks of 5.8 at 3.5 eV, 2.8 at 4.3 eV and 2.8 at 5.7 eV.", "The remaining notes are on the crystal's structure and ground state.", "Its volume ends 7% smaller than in the measured structure from which it began. The calculation leaves out thermal and zero-point expansion."]}, "run_times": {"this_property": ["HSE06 single point with band energies (70 atoms, 12 k-points, bands at 8 k-points): 43 s on 32 vCPUs (Intel Xeon).", "r²SCAN+rVV10 single point with independent-particle optics (70 atoms, 3×3×3 k-mesh, 273 bands, k·p interpolation between the k-points): 35 s on 16 vCPUs (AMD EPYC).", "r²SCAN+rVV10 single point with independent-particle optics (70 atoms, 3×3×3 k-mesh, 1 k-point for the optics, 98 empty bands): 88 s on 16 vCPUs (Intel Xeon).", "Together these used 56 vCPU-minutes."]}}